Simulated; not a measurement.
{"formula": "Ca2SnGe2", "space_group": "P4/mbm", "property": "barrier to an atom's migration", "of": {"atom": "Ca", "mechanism": "vacancy", "path": "the easiest"}, "method": {"name": "r²SCAN in a supercell, on paths from nudged elastic bands in the learned potential PET-MAD", "program": "The DFT code, with UPET 0.3.1 and ASE 3.30 for the paths", "known_error": "For vacancies in eight pure metals in our tests, plain r²SCAN missed measured barriers by 0.12 eV on average."}, "notes": ["The barrier is the least energy, above the lowest form of one isolated vacancy, at which the hops that were found join into an endless path. The energy to make the vacancy, its binding to other defects, and zero-point motion are left out.", "The supercell has 60 atoms and repeats every 10.5 Å, with the crystal's lattice held. The vacancy is neutral, since the crystal is a metal.", "The potential's own figures, the neighbours at the saddle and the size corrections come from structures that the learned potential PET-MAD relaxed and DFT didn't. The potential was trained on r²SCAN.", "For the vacancy and the saddle, DFT's energy is that of a structure which the potential relaxed and DFT didn't, since DFT's forces on it were already small. Only hops between Ca's own sites were tried, though in an alloy a path through another element's may be lower.", "Each energy has its own size correction, for the strain between the defect and its periodic copies, which the potential finds in a cell of 240 atoms.", "The search follows a limited number of forms and hops, and can miss a lower path.", "Fixed settings of the search for hops, unless a run says otherwise: BFGS relaxes the defect's forms to 0.015 eV/Å or for 150 steps, whichever comes first. Each hop is first relaxed halfway along, in up to 5 of the roomiest ways past the atoms in between. Only hops that may bear on a barrier, and a few more, get a band, by one of those ways. Another way gets one only if its middle lies below that band's top, so a lower way can be missed. A band starts with 5 to 9 images between its ends, and has springs of 1 eV/Å² and the improved tangent. FIRE moves it to 0.3 eV/Å or for 25 steps, and then, with its top image climbing and looser limits for the others, to 0.04 eV/Å or for 80 steps. A band that passes a resting place is split there. A top image that hasn't settled is then moved on its own, by BFGS. A hop is given up if its ends relax to other places, if over 0.12 eV/Å is left on its top image, or if an atom jumps over 2.2 Å between images. In a larger cell BFGS relaxes each form and saddle to 0.01 eV/Å or for 110 steps, with a saddle kept from moving along its unstable mode, or along its band if none is found. It counts as lost there if its fastest atom's distance to one of its 4 nearest neighbours changes by over 0.3 Å. Any band still running 120 minutes into the search is stopped, and so is any relaxation at 180 minutes.", "Fixed settings of the denser bands in PET-MAD: up to 12 hops that still have no saddle, and may decide the easiest path or the barrier that was asked for, get such bands from two starts, and keep the lower. Those have 7 to 35 images between their ends, whatever number the run has set, and springs of 5 eV/Å². FIRE moves them whole for up to 250 steps, and only then do their top images climb, by BFGS. They are given up 220 minutes into the search, and in this potential the search's other two limits on time are 180 minutes longer than usual.", "Fixed settings of DFT's correction of a hop: it takes up to 10 quasi-Newton steps, which start from the potential's force constants and move no atom over 0.2 Å. They end once the next is predicted to change the energy by under 0.02 eV, or 0.06 after the last that is allowed, and that change is added. A saddle whose first forces reach 0.15 eV/Å (rms) is also tested by a step off it, if any step is left.", "The values leave out spin–orbit coupling."], "values": {"barrier_eV": 1.21, "path_crosses_the_crystal": "in the ab plane", "hops_calculated_in_DFT": [{"between": "two Ca sites", "length_Å": 3.86, "direction": "in the ab plane", "saddle_above_the_lowest_form_eV": 1.21}], "neighbours_of_the_moving_atom": {"at_the_limiting_saddle": "2 Ge at 2.88 Å and 2 Sn at 3.08 Å", "nearest_other_atom_there": "Ca at 3.71 Å", "nearest_Ge_there_had_they_not_moved": "2.63 Å", "nearest_Ge_when_it_is_on_its_lattice_site": "6 at 3.09 to 3.16 Å"}, "size_correction_in_the_barrier_eV": -0.01, "by_the_learned_potential_alone": {"barrier_eV": 1.18, "energies_along_the_limiting_hop_without_size_correction_eV": [0.0, 0.19, 0.6, 1.04, 1.2, 1.0, 0.58, 0.18, 0.01], "limiting_hop_bows_by_Å": 0.4}}, "structure": {"cell": {"a": 7.414, "c": 4.457}, "sites": [["Ca", "4g", 0.1773, 0.6773, 0], ["Sn", "2b", 0, 0, 0.5], ["Ge", "4h", 0.381, 0.881, 0.5]], "relaxed_in": "r²SCAN", "starting_structure": "a calculated one from the Materials Project"}, "ground_state": {"method": "r²SCAN", "program": "dft", "energy_above_hull_meV_per_atom": 19, "magnetic_order": "none"}, "notes_on_the_results": {"notes": ["On the potential's vacancy and saddle, r²SCAN found forces of 0.04 eV/Å (rms), for which the change from relaxing, under 0.02 eV, was only estimated.", "Of 6 candidate hops, the potential has a finished band for 4. With no correction for the cell's size, it has the limiting hop's top at 1.20 eV. The lowest hops that this calculation left to the potential are one of 3.72 Å along ⟨110⟩, with its top at 1.76 eV; one of 4.46 Å along c, at 2.64 eV; one of 5.46 Å along ⟨210⟩, at 2.81 eV. Those with no finished band include one of 5.80 Å, whose roughly relaxed middle lies at 4.22 eV.", "Joining hops into one network in all three directions takes 2.30 eV, by a calculation that rests partly on structures which only the potential relaxed.", "In the supercell the potential has 1.20 eV for the saddle that limits its own easiest path, and on the same structures, with no atom moved, a second potential, PET-OMat, has 1.19 eV."]}, "run_times": {"this_property": ["The learned potential PET-MAD, relaxations and nudged elastic bands for a vacancy's hops, then single points of the smaller cell in PET-OMat (59 atoms, at least 4 paths, minima and saddles relaxed again with 239 atoms): 74 s on 16 vCPUs (Intel Xeon).", "The learned potential PET-MAD, finite-difference Hessian to precondition DFT's steps, 2 runs (59 atoms): 36 to 37 s each on 4 vCPUs (AMD EPYC).", "r²SCAN single point, 2 runs (59 atoms, 36 k-points): 64 s to 1.7 min each on 16 vCPUs.", "Together these used 68 vCPU-minutes."]}}